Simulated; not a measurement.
{"formula": "Ba2Pd4AuGe3", "space_group": "P-4m2", "property": "Bader charges", "method": {"name": "r²SCAN, with Bader's analysis of the density", "program": "our DFT code", "known_error": "In our tests on over 100 crystals, our DFT code's and VASP's mean charges of an element differed by 0.01 e in the median, and by about 0.3 e at most, in perchlorates, where our DFT code's match a calculation with all the electrons."}, "notes": ["Sites are numbered by element in the order of the structure's list, and are given only where an element's atoms differ by 0.05 e or more.", "A Bader charge is not an oxidation state: in a salt it's usually smaller, and in an alloy it also counts how the atoms share the space.", "Our own script averages the atoms' charges, and gives any maximum of the density on a bond between two like atoms of a non-metal or metalloid to those atoms.", "Electrons between the atoms, as in an electride, count as an atom's unless the density has a maximum there.", "The values leave out spin–orbit coupling."], "structure": {"cell": {"a": 4.552, "c": 10.335}, "sites": [["Ba", "2g", 0, 0.5, 0.2549], ["Pd", "1a", 0, 0, 0], ["Pd", "1b", 0.5, 0.5, 0], ["Pd", "2g", 0, 0.5, 0.6431], ["Au", "1c", 0.5, 0.5, 0.5], ["Ge", "1d", 0, 0, 0.5], ["Ge", "2g", 0, 0.5, 0.8887]], "relaxed_in": "r²SCAN", "starting_structure": "a calculated one from the Alexandria database"}, "values": {"mean_charges_e": {"Ba": 1.3, "Pd": -0.53, "Au": -0.52, "Ge": 0.01}, "charges_of_unlike_sites_e": {"Ge1": -0.05, "Ge2": 0.04}, "mean_basin_volumes_Å3": {"Ba": 24.3, "Pd": 21.2, "Au": 23.0, "Ge": 19.2}}, "ground_state": {"method": "r²SCAN", "program": "our DFT code", "energy_above_hull_meV_per_atom": 86, "magnetic_order": "none"}, "run_times": {"this_property": ["Our DFT code, r²SCAN single point with Bader charges (10 atoms, 432 k-points): 43 s on 4 vCPUs (AMD EPYC)."]}}